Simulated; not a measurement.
{"formula": "C2H5CdN3O5S", "space_group": "P-1", "property": "effective masses", "method": {"name": "r²SCAN+rVV10 without spin–orbit coupling or phonons, as the bare bands' conductivity masses, averaged over each edge's carriers at 300 K", "program": "The DFT code and BoltzTraP2 26.3.1"}, "notes": ["A carrier's mass is the harmonic mean over directions.", "The distance to the next band is the least at one k-point, among the states within 0.1 eV of the edge.", "A density-of-states mass gives the effective density of states at 300 K, and can lie under the conductivity mass where a band isn't parabolic.", "Values are capped at 50 mₑ. A heavier mass is only rough, and the interpolation's noise can make it far too light.", "Coordinates of k are in the reciprocal axes of the conventional cell.", "The remaining notes are on the crystal's structure and ground state.", "The gap in r²SCAN+rVV10 is typically 20 to 30% too narrow, by our tests."], "caution": "Some of these results are doubtful; see the notes after them.", "values": {"electron_mass_mₑ": 12, "electron_masses_by_direction_mₑ": {"at 17° from the normal to the ac plane": 7.5, "at 19° from c": 12, "at 13° from a": 35}, "electron_density_of_states_mass_mₑ": 8.9, "effective_density_of_conduction_states_at_300_K_per_cm3": 6.6e+20, "conduction_bottom_at": "zone-boundary point k = (0.5, −0.5, 0)", "distance_to_the_next_conduction_band_eV": 0.02, "hole_mass_mₑ": 17, "hole_masses_by_direction_mₑ": {"at 8° from [1−11]": 8.6, "at 20° from the normal to the bc plane": 25, "at 13° from [011]": "over 50"}, "hole_density_of_states_mass_mₑ": 12, "effective_density_of_valence_states_at_300_K_per_cm3": 1e+21, "valence_top_at": "zone-boundary point k = (0, 0.5, 0.5)", "distance_to_the_next_valence_band_eV": 0.03}, "structure": {"cell": {"a": 5.517, "b": 7.774, "c": 9.347, "alpha": 77.82, "beta": 72.68, "gamma": 86.57}, "sites": [["Cd", "1a", 0, 0, 0], ["Cd", "1h", 0.5, 0.5, 0.5], ["C", "2i", 0.0034, 0.5663, 0.7706], ["C", "2i", 0.2958, 0.7301, 0.773], ["O", "2i", 0.2233, 0.2657, 0.5339], ["O", "2i", 0.2565, 0.9476, 0.1593], ["O", "2i", 0.2935, 0.6954, 0.3517], ["O", "2i", 0.3324, 0.137, 0.8034], ["O", "2i", 0.4615, 0.6811, 0.0841], ["N", "2i", 0.0889, 0.3419, 0.1208], ["N", "2i", 0.0951, 0.7629, 0.8824], ["N", "2i", 0.2468, 0.6084, 0.7011], ["H", "2i", 0.0379, 0.2763, 0.5642], ["H", "2i", 0.1065, 0.5262, 0.2558], ["H", "2i", 0.2704, 0.3395, 0.044], ["H", "2i", 0.2574, 0.1924, 0.6247], ["H", "2i", 0.4762, 0.7953, 0.7444], ["S", "2i", 0.4203, 0.7976, 0.1941]], "relaxed_in": "r²SCAN+rVV10", "starting_structure": "a measured one from the Crystallography Open Database"}, "ground_state": {"method": "r²SCAN+rVV10", "program": "dft", "energy_above_hull_meV_per_atom": 146, "magnetic_order": "none"}, "notes_on_the_results": {"notes": ["Holes, whose edge lies at the zone-boundary point k = (0, 0.5, 0.5): 8.57 mₑ at 8° from [1−11], 24.9 at 20° from the normal to the bc plane and 60 at 13° from [011], with a harmonic mean of 17.3. Their density-of-states mass, with all bands and valleys, is 11.7 mₑ. At the edge's own wavevector, the next band lies 0.06 eV lower. Among the states within 0.1 eV of the edge, that vertical distance falls to about 0.03 eV.", "HSE06 puts the conduction bottom at Γ, so the electrons' masses may differ from these."], "on_the_method": {"known_error": "We have no test on bands as narrow as its electrons' and holes', whose masses depend strongly on the functional, and whose real carriers often hop as small polarons."}}, "run_times": {"this_property": ["r²SCAN+rVV10 single point with band energies, 5 runs (34 atoms, 32 k-points): from 14 s (bands at 7 k-points) to 49 s (bands at 320 k-points) on 16 vCPUs, summing to 2.6 min.", "BoltzTraP2, band interpolation and Boltzmann transport (34 atoms, 9 bands, 347 irreducible k-points): 6 s on 4 vCPUs (AMD EPYC).", "Together these used 43 vCPU-minutes."]}}